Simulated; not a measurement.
{"formula": "Zr5RuSb3", "space_group": "P6_3/mcm", "property": "plasma frequency and Fermi velocity", "method": {"name": "r²SCAN", "program": "The DFT code and BoltzTraP2 26.3.1", "known_error": "In our tests on 28 metals, its plasma frequencies missed the measured ones by 13% in the median and were mostly too high, most of all in the magnets Fe and FeSn, at 1.7 and 2.6 times the measured."}, "notes": ["BoltzTraP2 interpolated the bands from 2093 irreducible k-points. The sums over the Fermi surface are at 300 K, without spin–orbit coupling. The plasma frequency is Drude's, unscreened. All electrons are taken to have one mean free path λ, which isn't calculated. Correlations that make electrons heavier are left out."], "values": {"plasma_frequency_eV": 2.5, "rms_fermi_velocity_1e5_m_per_s": 2.32, "resistivity_times_mean_free_path_1e-16_ohm_m2": 20.4, "lowest_plasma_frequency_eV": 2.11, "highest_plasma_frequency_eV": 3.14, "resistivity_times_mean_free_path_along_best_axis_1e-16_ohm_m2": 14.0, "resistivity_times_mean_free_path_along_worst_axis_1e-16_ohm_m2": 26.5}, "structure": {"cell": {"a": 8.688, "c": 5.871}, "sites": [["Zr", "4d", "1/3", "2/3", 0], ["Zr", "6g", 0.2546, 0, 0.25], ["Ru", "2b", 0, 0, 0], ["Sb", "6g", 0.6057, 0, 0.25]], "relaxed_in": "r²SCAN", "starting_structure": "a calculated one from the Materials Project"}, "ground_state": {"method": "r²SCAN", "program": "dft", "energy_above_hull_meV_per_atom": 82, "magnetic_order": "none"}, "notes_on_the_results": {"notes": ["The plasma frequency is 2.11 eV in the ab plane and 3.14 along c, with a root mean square of 2.50. On their own k-mesh, these sums have 0.95 states per eV and atom at the Fermi level.", "The resistivity times λ is 26.5 × 10⁻¹⁶ Ω m² in the ab plane and 14.0 along c, with a harmonic mean of 20.4."]}, "run_times": {"this_property": ["r²SCAN single point with band energies, 13 runs (18 atoms, 175 k-points): from 16 s (bands at 30 k-points) to 73 s (bands at 698 k-points) on 16 vCPUs, summing to 10 min.", "BoltzTraP2, band interpolation and Boltzmann transport, 6 runs (18 atoms, 11 bands): from 4 s (30 irreducible k-points) to 35 s (2,093 irreducible k-points) on 4 vCPUs (AMD EPYC), summing to 60 s.", "Together these used 2.8 vCPU-hours."]}}